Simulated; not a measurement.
{"formula": "NdIrIn2", "space_group": "Cmcm", "property": "Bader charges", "method": {"name": "r²SCAN, with Bader's analysis of the density", "program": "our DFT code", "known_error": "In our tests on ten compounds of lanthanides with 4f in the core, our DFT code's charge on the lanthanide was 0.03 to 0.08 e higher than VASP's, and no other element's differed by more."}, "notes": ["A Bader charge is not an oxidation state: in a salt it's usually smaller, and in an alloy it also counts how the atoms share the space.", "Our own script averages the atoms' charges, and gives any maximum of the density on a bond between two like atoms of a non-metal or metalloid to those atoms.", "Electrons between the atoms, as in an electride, count as an atom's unless the density has a maximum there.", "The values leave out spin–orbit coupling.", "The remaining notes are on the crystal's structure and ground state.", "Nd is calculated as trivalent, with its 4f electrons held in the core, so their moment and levels are left out. Its PAW file is pslibrary's, regenerated with an added f projector that was set by agreement with VASP.", "The ground state's values with spin–orbit coupling are our DFT code's without it, plus the changes that VASP finds in r²SCAN, since our DFT code can't add it with our PAW files that hold 4f electrons in the core."], "values": {"mean_charges_e": {"Nd": 1.51, "Ir": -1.64, "In": 0.07}, "mean_basin_volumes_Å3": {"Nd": 20.8, "Ir": 26.0, "In": 22.2}}, "structure": {"cell": {"a": 4.402, "b": 10.41, "c": 7.951}, "sites": [["Nd", "4c", 0, 0.0694, 0.25], ["Ir", "4c", 0, 0.7817, 0.25], ["In", "8f", 0, 0.3539, 0.0517]], "relaxed_in": "r²SCAN", "starting_structure": "a calculated one from the Materials Project"}, "ground_state": {"method": "r²SCAN", "program": "our DFT code", "energy_above_hull_meV_per_atom": 0, "magnetic_order_without_4f_moments": "none"}, "run_times": {"this_property": ["Our DFT code, r²SCAN single point with Bader charges (8 atoms, 540 k-points): 40 s on 4 vCPUs (AMD EPYC)."]}}